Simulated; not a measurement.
{"formula": "Ti3TaN2", "space_group": "Cmcm", "property": "band gap", "method": {"name": "HSE06, without phonons or spin–orbit coupling, but for the values that name the coupling", "program": "dft", "known_error": "In our tests HSE06 closed several narrow gaps, of up to 0.3 eV, and an optical one of 0.75 eV. A zero can also be false where the real crystal has a lower symmetry."}, "notes": ["The calculation keeps the crystal's symmetry, so it could miss a gap that needs orbitals or charges to order, or atoms to pair."], "structure": {"cell": {"a": 6.987, "b": 7.094, "c": 6.086}, "sites": [["Ti", "4c", 0, 0.2078, 0.25], ["Ti", "8e", 0.2976, 0, 0], ["Ta", "4c", 0, 0.795, 0.25], ["N", "4a", 0, 0, 0], ["N", "4c", 0, 0.4983, 0.25]], "relaxed_in": "r²SCAN", "starting_structure": "a calculated one from the Alexandria database"}, "values": {"band_gap_eV": 0.0, "band_gap_with_spin_orbit_eV": 0.0}, "ground_state": {"method": "r²SCAN", "program": "dft", "energy_above_hull_meV_per_atom": 64, "band_gap_eV": 0.0, "band_gap_with_spin_orbit_eV": 0.0, "magnetic_order": "none"}, "notes_on_the_results": {"notes": ["When HSE06 is made self-consistent with spin–orbit coupling, there is still no gap."]}, "run_times": {"this_property": ["HSE06 single point with band energies (12 atoms, 108 k-points, bands at 8 k-points): 2.2 min on 16 vCPUs (Intel Xeon).", "HSE06 single point (12 atoms, 108 k-points): 68 s on 16 vCPUs (AMD EPYC).", "r²SCAN+SOC single point with band energies (12 atoms, 192 k-points, with a search for the band edges over many further k-points): 19 s on 16 vCPUs (AMD EPYC).", "HSE06+SOC single point with band energies (12 atoms, 108 k-points, bands at 2 k-points): 4.7 min on 32 vCPUs (AMD EPYC).", "Together these used 3.5 vCPU-hours."]}}